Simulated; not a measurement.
{"formula": "Ca5Cr3O12Cl", "space_group": "P6_3", "property": "orbital make-up of the electronic states", "method": {"name": "r²SCAN+U (U = 1 eV on Cr), with Löwdin's projections of the states", "program": "our DFT code", "known_error": "In our tests on eleven compounds of Cr to Ni, VASP's U, which acts on other orbitals than our DFT code's, gave the d states 1 to 9 points more of the valence edge, in one made the lowest empty state another band's, and moved the d states' centre up by up to 0.4 eV and the anion's p down by up to 0.6 in the five where those were compared, while another choice of orbitals often changes a share by 10 to 60% of itself."}, "notes": ["Our DFT code projects the states on free atoms' orbitals, made orthogonal by Löwdin's method, and our own script averages over energy, so counts and shares are approximate.", "A shell's centre is the mean energy of the middle 80% of its filled states, over all its element's atoms, and its marks are the means around their 10% and 90% points. Its count includes its share of the bonds, so a formally empty shell has one too.", "What a shell has below the lowest energy that is counted, as in the 2s bands of N, O and F, is left out, so its count can be short.", "Energies are from the valence-band top, and states are counted down to −12 eV. A shell may have gaps between its marks, so its centre is a mean and needn't be a level. Weight in a distant band can pull a mark far out, and the centre too.", "The U lowers the filled states of the shell that it acts on and raises the empty ones, so these figures depend on its size.", "The shares of the highest filled and the lowest empty state are means over any states that are degenerate with them. Those within 0.3 eV can differ, since a flatter band nearby can outweigh that state.", "The rest of the states lies in shells that aren't named, such as most elements' outer s, or in no orbital, as between the atoms. Most metals' empty p shells aren't projected on, so their neighbours' counts and shares take in part of that weight.", "The empty d shell of Ca is projected on for the shares, and not for the counts.", "The d shell of Ca is wide enough to take in part of the neighbours' states, so its weight in the filled states can be too high.", "The remaining notes are on the crystal's structure and ground state.", "r²SCAN+U can choose the wrong magnetic order, or give one to a crystal that really has none."], "caution": "The crystal's structure or ground state is in some doubt; see the notes after the results.", "structure": {"cell": {"a": 10.174, "c": 6.709}, "sites": [["Ca", "2b", "1/3", "2/3", 0], ["Ca", "2b", "1/3", "2/3", 0.4986], ["Ca", "6c", 0.0336, 0.2778, 0.75], ["Cr", "6c", 0.0302, 0.6187, 0.7531], ["Cl", "2a", 0, 0, 0.3535], ["O", "6c", 0.0854, 0.7403, 0.5562], ["O", "6c", 0.0933, 0.7363, 0.9525], ["O", "6c", 0.1439, 0.5372, 0.7472], ["O", "6c", 0.1509, 0.5208, 0.2507]], "relaxed_in": "r²SCAN+U (U = 1 eV on Cr)", "starting_structure": "a calculated one from the Materials Project"}, "values": {"filled_shells": {"Cr 3d": {"electrons_per_atom": 3.9, "centre_eV": -5.01, "lower_mark_eV": -5.9, "upper_mark_eV": -1.4}, "Cl 3p": {"electrons_per_atom": 5.8, "centre_eV": -3.33, "lower_mark_eV": -4.3, "upper_mark_eV": -2.2}, "O 2p": {"electrons_per_atom": 5.0, "centre_eV": -3.99, "lower_mark_eV": -5.6, "upper_mark_eV": -2.5}}, "shares_within_0.3_eV_of_the_valence_band_top_percent": {"Cr 3d": 47, "O 2p": 45, "Ca 3d": 3, "the rest": 4}, "shares_within_0.3_eV_of_the_conduction_band_bottom_percent": {"Cr 3d": 56, "O 2p": 36, "Ca 3d": 3, "the rest": 5}, "shares_of_the_highest_filled_state_percent": {"O 2p": 48, "Cr 3d": 46, "Ca 3d": 3, "the rest": 3}, "shares_of_the_lowest_empty_state_percent": {"Cr 3d": 57, "O 2p": 33, "Ca 3d": 4, "the rest": 6}, "other_spins_edge_below_the_valence_band_top_eV": 0.03, "other_spins_edge_above_the_conduction_band_bottom_eV": 0.04, "top_and_bottom_have_opposite_spins": false}, "ground_state": {"method": "r²SCAN+U", "program": "our DFT code", "energy_above_hull_meV_per_atom": 3, "magnetic_order": "ferrimagnetic", "kind_of_order_is_decided_in_this_method": false}, "notes_on_the_results": {"notes": ["The remaining notes are on the crystal's structure and ground state.", "The crystal's relaxation began in space group P6_3/m with 42 atoms in the primitive cell, and didn't keep that symmetry.", "The magnetic order is undecided, since the lowest states are too close to rank with confidence.", "The electrons with a U may settle in several states, and this is the lowest that a search found in this cell.", "In our tests on oxides of tetravalent or pentavalent Cr, so narrow a gap in r²SCAN with a U was typically a quarter of HSE06's. So it may be several times too narrow, though the only one that we could set against measurement was too wide."]}, "run_times": {"this_property": ["Our DFT code, r²SCAN+U single point with density of states, 2 runs (42 atoms, 80 k-points, 441-point k-mesh for the density of states, spin-polarised): 14 min each on 16 vCPUs (AMD EPYC).", "Of these, the runs added for the analysis of the shells (methods run: r²SCAN+U) used 3.7 vCPU-hours.", "Of these, the runs added for the analysis of the band edges (methods run: r²SCAN+U) used 3.6 vCPU-hours.", "A calculation may also rest on runs that weren't added for it."]}}